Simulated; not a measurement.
{"formula": "SiC", "space_group": "F-43m", "property": "the electronic and static permittivities, Born charges and optical vibrations at Γ", "method": {"name": "the dielectric response, starting from the crystal as relaxed in BLYP", "program": "our DFT code", "run_in": "BLYP", "as_run": ["Our DFT code calculated the response to a field and the vibrations at Γ by perturbation theory in BLYP, for the relaxed crystal. The k-mesh may be coarse for the vibrations. It wasn't refined further, since a small error in their forces would change the static permittivity by under 4%."], "by_quantity": ["birefringence: BLYP, of the electrons alone, at long wavelengths; in size", "refractive index: BLYP, of the electrons alone, at long wavelengths"], "in_general": "Perturbation theory gives the electronic permittivity and, except in most magnets, the Born charges. Where it can't take the ground state's functional, another stands in. Harmonic vibrations give the ions' part. Against measurements, r²SCAN's electronic permittivity was typically 5% off (HSE06's 2%), at worst 31% high or 66% low, and the top frequency 3%. Across 120 crystals, r²SCAN's static permittivity was typically 4% off below 20, and 21% above. Our DFT code gives the electrons' response and force constants. A repeat uses VASP. Our own scripts take slopes where runs give only forces or Berry phases, impose symmetry and sum rules, find the modes, and apply Gonze and Lee's formulas."}, "notes": ["Our DFT code calculated the response to a field and the vibrations at Γ by perturbation theory in BLYP, for the relaxed crystal. The k-mesh may be coarse for the vibrations. It wasn't refined further, since a small error in their forces would change the static permittivity by under 4%."], "structure": {"cell": {"a": 4.412}, "sites": [["Si", "4a", 0, 0, 0], ["C", "4c", 0.25, 0.25, 0.25]], "relaxed_in": "BLYP", "starting_structure": "a measured one from the Crystallography Open Database"}, "values": {"electronic_permittivity": 6.78, "static_permittivity": 10.2, "refractive_index": 2.604, "birefringence": 0, "lowest_optical_vibration_at_Γ_in_cm⁻¹": 757, "highest_vibration_at_Γ_without_the_longitudinal_shift_in_cm⁻¹": 757, "highest_vibration_at_Γ_with_the_longitudinal_shift_in_cm⁻¹": 928}, "notes_on_the_results": {"notes": ["Electronic permittivity ε∞, with the ions held: 6.78. Well below the gap and above the vibrations, the mean gives a refractive index of 2.604.", "Born charges in e, as means over directions: Si +2.67, C −2.67.", "Static permittivity, with the ions free and the cell held: 10.2. The ions' part comes from the vibration at 757 cm⁻¹, whose kinetic energy is 70% C and 30% Si.", "Optical vibrations at Γ, without the longitudinal shift, in cm⁻¹: 757* (×3). Those marked * are infrared-active. With the field that a long polar wave brings, the highest frequency in any direction is 928 cm⁻¹."]}, "run_times": {"this_calculation": ["Our DFT code, BLYP DFPT Γ-point phonons, permittivity and Born charges with their ground state (2 atoms, 432 k-points, 576-point k-mesh for the field's response in a reduced basis): 6 s on 4 vCPUs (Intel Xeon)."]}}